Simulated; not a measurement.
{"formula": "Y2Nb2GeSi", "space_group": "P4mm", "property": "Bader charges", "method": {"name": "r²SCAN, with Bader's analysis of the density", "program": "our DFT code", "known_error": "In our tests on over 100 crystals, our DFT code's and VASP's mean charges of an element differed by 0.01 e in the median, and by about 0.3 e at most, in perchlorates, where our DFT code's match a calculation with all the electrons."}, "notes": ["A Bader charge is not an oxidation state: in a salt it's usually smaller, and in an alloy it also counts how the atoms share the space.", "Our own script averages the atoms' charges, and gives any maximum of the density on a bond between two like atoms of a non-metal or metalloid to those atoms.", "Electrons between the atoms, as in an electride, count as an atom's unless the density has a maximum there.", "The remaining notes are on the crystal's structure and ground state.", "r²SCAN can give a metal moments that are too large, or that the real one lacks, and can choose the wrong order."], "structure": {"cell": {"a": 4.006, "c": 7.868}, "sites": [["Y", "1a", 0, 0, 0], ["Y", "1b", 0.5, 0.5, 0.2937], ["Nb", "2c", 0.5, 0, 0.6511], ["Ge", "1a", 0, 0, 0.407], ["Si", "1b", 0.5, 0.5, 0.8848]], "relaxed_in": "r²SCAN", "starting_structure": "a calculated one from the Open Quantum Materials Database"}, "values": {"mean_charges_e": {"Y": 1.51, "Nb": 0.43, "Ge": -1.92, "Si": -1.96}, "mean_basin_volumes_Å3": {"Y": 17.4, "Nb": 17.8, "Ge": 28.1, "Si": 27.7}}, "ground_state": {"method": "r²SCAN", "program": "our DFT code", "energy_above_hull_meV_per_atom": 13, "magnetic_order": "ferromagnetic"}, "run_times": {"this_property": ["Our DFT code, r²SCAN single point with Bader charges (6 atoms, 784 k-points, spin-polarised): 91 s on 4 vCPUs (AMD EPYC)."]}}